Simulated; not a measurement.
{"formula": "CaRuRhSi2", "space_group": "I-4m2", "property": "plasma frequency and Fermi velocity", "method": {"name": "r²SCAN", "program": "The DFT code and BoltzTraP2 26.3.1", "known_error": "In our tests on 28 metals, its plasma frequencies missed the measured ones by 13% in the median and were mostly too high, most of all in the magnets Fe and FeSn, at 1.7 and 2.6 times the measured."}, "notes": ["BoltzTraP2 interpolated the bands from 264 irreducible k-points. The sums over the Fermi surface are at 300 K, without spin–orbit coupling. The plasma frequency is Drude's, unscreened. All electrons are taken to have one mean free path λ, which isn't calculated. Correlations that make electrons heavier are left out."], "structure": {"cell": {"a": 4.138, "c": 9.771}, "sites": [["Ca", "2a", 0, 0, 0], ["Ru", "2c", 0, 0.5, 0.25], ["Rh", "2d", 0, 0.5, 0.75], ["Si", "4e", 0, 0, 0.3678]], "relaxed_in": "r²SCAN", "starting_structure": "a calculated one from the Open Quantum Materials Database"}, "values": {"plasma_frequency_eV": 4.05, "rms_fermi_velocity_1e5_m_per_s": 4.72, "resistivity_times_mean_free_path_1e-16_ohm_m2": 15.0, "lowest_plasma_frequency_eV": 3.7, "highest_plasma_frequency_eV": 4.67, "resistivity_times_mean_free_path_along_best_axis_1e-16_ohm_m2": 11.1, "resistivity_times_mean_free_path_along_worst_axis_1e-16_ohm_m2": 18.2}, "ground_state": {"method": "r²SCAN", "program": "dft", "energy_above_hull_meV_per_atom": 0, "magnetic_order": "none"}, "notes_on_the_results": {"notes": ["The plasma frequency is 3.70 eV in the ab plane and 4.67 along c, with a root mean square of 4.05. On their own k-mesh, these sums have 0.47 states per eV and atom at the Fermi level.", "The resistivity times λ is 18.2 × 10⁻¹⁶ Ω m² in the ab plane and 11.1 along c, with a harmonic mean of 15.0."]}, "run_times": {"this_property": ["r²SCAN single point with band energies, 3 runs (5 atoms, 512 k-points): from 10 s (bands at 89 k-points) to 27 s (bands at 320 k-points) on 4 vCPUs (AMD EPYC), summing to 54 s.", "BoltzTraP2, band interpolation and Boltzmann transport, 2 runs (5 atoms, 4 bands): 6 s (264 irreducible k-points) and 8 s (89 irreducible k-points) on 4 vCPUs (Intel Xeon).", "Together these used 4.5 vCPU-minutes."]}}